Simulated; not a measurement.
{"formula": "CoSn2O5", "space_group": "Cmcm", "property": "orbital make-up of the electronic states", "method": {"name": "r²SCAN+U (U = 2.3 eV on Co), with Löwdin's projections of the states", "program": "our DFT code", "known_error": "In our tests on eleven compounds of Cr to Ni, VASP's U, which acts on other orbitals than our DFT code's, gave the d states 1 to 9 points more of the valence edge, in one made the lowest empty state another band's, and moved the d states' centre up by up to 0.4 eV and the anion's p down by up to 0.6 in the five where those were compared, while another choice of orbitals often changes a share by 10 to 60% of itself."}, "notes": ["Our DFT code projects the states on free atoms' orbitals, made orthogonal by Löwdin's method, and our own script averages over energy, so counts and shares are approximate.", "A shell's centre is the mean energy of the middle 80% of its filled states, over all its element's atoms, and its marks are the means around their 10% and 90% points. Its count includes its share of the bonds, so a formally empty shell has one too.", "What a shell has below the lowest energy that is counted, as in the 2s bands of N, O and F, is left out, so its count can be short.", "Energies are from the valence-band top, and states are counted down to −12 eV, or −17 for Sn 5s. A shell may have gaps between its marks, so its centre is a mean and needn't be a level. Weight in a distant band can pull a mark far out, and the centre too.", "The U lowers the filled states of the shell that it acts on and raises the empty ones, so these figures depend on its size.", "The shares of the highest filled and the lowest empty state are means over any states that are degenerate with them. Those within 0.3 eV can differ, since a flatter band nearby can outweigh that state.", "These states are calculated without spin–orbit coupling, which would split Sn 5p.", "The remaining notes are on the crystal's structure and ground state.", "In our tests on oxides, the gap in r²SCAN with a U missed measured ones by 0.5 eV on average, and was about as often too wide as too narrow.", "r²SCAN+U can choose the wrong magnetic order, or give one to a crystal that really has none."], "caution": "Some of these results are doubtful; see the notes after them.", "values": {"filled_shells": {"Co 3d": {"electrons_per_atom": 7.2, "centre_eV": -2.28, "lower_mark_eV": -4.9, "upper_mark_eV": -0.2}, "Sn 5s": {"electrons_per_atom": 0.6, "centre_eV": -7.07, "lower_mark_eV": -8.3, "upper_mark_eV": -4.3}, "Sn 5p": {"electrons_per_atom": 0.9, "centre_eV": -4.48, "lower_mark_eV": -6.1, "upper_mark_eV": -2.4}, "O 2p": {"electrons_per_atom": 5.1, "centre_eV": -3.13, "lower_mark_eV": -6.2, "upper_mark_eV": -1.1}}, "shares_within_0.3_eV_of_the_valence_band_top_percent": {"Co 3d": 62, "O 2p": 35, "Sn 5p": 1, "the rest": 2}, "shares_within_0.3_eV_of_the_conduction_band_bottom_percent": {"Sn 5s": 45, "O 2p": 12, "Sn 5p": 2, "Co 3d": 1, "the rest": 40}, "shares_of_the_highest_filled_state_percent": {"Co 3d": 60, "O 2p": 37, "Sn 5p": 1, "the rest": 2}, "shares_of_the_lowest_empty_state_percent": {"Sn 5s": 47, "O 2p": 8, "Sn 5p": 1, "the rest": 43}}, "structure": {"cell": {"a": 3.937, "b": 10.351, "c": 10.255}, "sites": [["Co", "4c", 0, 0.1862, 0.25], ["Sn", "8f", 0, 0.1363, 0.5668], ["O", "4c", 0, 0.777, 0.25], ["O", "8f", 0, 0.0515, 0.1137], ["O", "8f", 0, 0.3059, 0.0628]], "relaxed_in": "r²SCAN+U (U = 2.3 eV on Co)", "starting_structure": "a calculated one from the Open Quantum Materials Database"}, "ground_state": {"method": "r²SCAN+U", "program": "our DFT code", "energy_above_hull_meV_per_atom": 49, "magnetic_order": "antiferromagnetic"}, "notes_on_the_results": {"notes": ["The rest of the states lies in shells that aren't named, such as most elements' outer s, or in no orbital, as between the atoms. At the conduction-band bottom it is so large that the named shells are a poor description. Most metals' empty p shells aren't projected on, so their neighbours' counts and shares take in part of that weight.", "The remaining notes are on the crystal's structure and ground state.", "The electrons with a U may settle in several states, and this is the lowest that a search found in this cell."]}, "run_times": {"this_property": ["Our DFT code, r²SCAN+U single point with density of states (32 atoms, 60 k-points, 528-point k-mesh for the density of states, spin-polarised): 3.6 min on 16 vCPUs (AMD EPYC)."]}}